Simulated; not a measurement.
{"formula": "CuNiPtO4", "space_group": "Imma", "property": "magnetic ground state among collinear orders", "method": {"name": "r²SCAN+U (U = 3 eV on Cu and 2.4 eV on Ni)", "program": "dft", "known_error": "On oxides and halides with a U in our tests, it told rightly whether a magnet has a net moment or is an antiferromagnet in 158 of 184, missed measured ordered moments by 0.3 μB on average, and gave an order to 10 of 11 that really have none. Its competing phases and elements may have used any of our builds. Put on one zero, their energies agreed within 0.13 meV per atom in nine of ten, but about one magnetic run in fifty ended in another state."}, "notes": ["The moments are spins alone, and a site's is that within a sphere whose radius is about 0.4 of its atom's shortest bond.", "A label such as O1 counts that element's sites, in the structure's order.", "The values with spin–orbit coupling rest on a further run, with no atom moved and the spins started along c. All the others leave it out.", "In our tests on ten oxides and oxychlorides of divalent Cu, the gap in r²SCAN with a U missed measured ones by 0.4 eV on average, and was from 1.0 too narrow to 0.4 too wide.", "Where Cu is beyond divalent, the gap and the moments can be false: r²SCAN with a U gave both to LaCuO₃, whose films are paramagnetic metals (Wang et al., arXiv:2504.07369, 2025)."], "caution": "Some of these results are doubtful; see the notes after them.", "structure": {"cell": {"a": 5.859, "b": 5.987, "c": 8.759}, "sites": [["Cu", "4e", 0, 0.25, 0.6479], ["Ni", "4c", 0.25, 0.25, 0.25], ["Pt", "4a", 0, 0, 0], ["O", "8h", 0, 0.0129, 0.2294], ["O", "8i", 0.2318, 0.25, 0.013]], "relaxed_in": "r²SCAN+U (U = 3 eV on Cu and 2.4 eV on Ni)", "starting_structure": "a calculated one from the Alexandria database"}, "values": {"magnetic_order": "antiferromagnetic", "kind_of_order_is_decided_in_this_method": false, "net_moment_μB_per_formula_unit": 0.0, "site_moments_μB": {"Cu": [0.59, -0.59], "Ni": [1.63, -1.63], "O1": [0.04, -0.04], "O2": [0.04, -0.04]}, "with_spin_orbit": {"sizes_of_spin_moments_μB": {"Cu": 0.59, "Ni": 1.63}}, "without_it_on_the_same_k_points": {"sizes_of_spin_moments_μB": {"Cu": 0.59, "Ni": 1.63}}, "list_of_orders": [{"order": "the ground state's order (spins opposed in none of the Ni–Ni pairs at 2.94 Å, all of the Cu–Ni pairs at 3.45 Å, none at 3.79 Å and all of the Cu–Cu pairs at 3.95 Å)", "energy_meV_per_magnetic_atom": -58}, {"order": "Cu opposed to Ni (spins opposed in none of the Ni–Ni pairs at 2.94 Å, all of the Cu–Ni pairs at 3.45 Å, all at 3.79 Å and none of the Cu–Cu pairs at 3.95 Å)", "energy_meV_per_magnetic_atom": -54}, {"order": "spins opposed in all of the Ni–Ni pairs at 2.94 Å, half of the Cu–Ni pairs at 3.45 Å, half at 3.79 Å and all of the Cu–Cu pairs at 3.95 Å", "energy_meV_per_magnetic_atom": -41}, {"order": "parallel spins", "energy_meV_per_magnetic_atom": 0}]}, "ground_state": {"method": "r²SCAN+U", "program": "dft", "energy_above_hull_meV_per_atom": 24}, "notes_on_the_results": {"notes": ["By their coarse meshes of k-points, the list's energies can be several meV off.", "The magnetic order is undecided, since the lowest states are too close to rank with confidence. One of them has a net moment of 1.0 μB per formula unit, and the values are for another. Spins are parallel out to 3.43 Å, and opposed in all of the Cu–Ni pairs at 3.45 Å and in none at 3.78 Å. The spins form alternating (010) layers, 3.0 Å apart.", "This is the lowest state found from 13 collinear starts. The list's distances and energies, per Cu or Ni atom, are from rougher runs with fewer k-points, on the structure relaxed from parallel spins. With the two compared states relaxed and with the full k-points, this state lies 60 meV per Cu or Ni atom below parallel spins. The list leaves out further states, from −39 up.", "The electrons with a U may settle in several states, and this is the lowest that a search found in this cell.", "The ground state's band edges weren't searched for again with spin–orbit coupling, so its gap with that may be too wide."]}}